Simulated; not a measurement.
{"formula": "Sr2CoPdO6", "space_group": "P-1", "property": "relaxed structure and formation energy", "method": {"name": "r²SCAN+U (U = 2.3 eV on Co)", "program": "dft", "known_error": "On oxides and halides with a U in our tests, it missed measured formation enthalpies by 0.03 eV per atom and volumes by 1% on average. Its competing phases and elements may have used any of our builds. Put on one zero, their energies agreed within 0.13 meV per atom in nine of ten, but about one magnetic run in fifty ended in another state."}, "notes": ["A learned potential took the relaxation's first steps, and DFT finished it. No distortion of lower symmetry was looked for, except any that an order of spins or orbitals brings, so the crystal may be unstable against one.", "The hull is built from a list of measured and predicted phases of these elements, in the same method. Most of those were relaxed by a learned potential and then loosely by DFT, which in a few left the potential's cell as it was.", "The energies of the metals with a U, and of O₂, F₂ and Cl₂, each have a shift that is fitted to measured formation enthalpies.", "A label such as Sr1 counts that element's sites, in the structure's order.", "Our list of phases has no other structure of this formula, so none was compared.", "Its gap is called direct or indirect in the zone of the magnetic cell, which is twice as large as the crystal's primitive cell and folds its bands.", "In our tests on oxides, the gap in r²SCAN with a U missed measured ones by 0.5 eV on average, and was about as often too wide as too narrow.", "r²SCAN+U can choose the wrong magnetic order, or give one to a crystal that really has none.", "With a U, an order of the d orbitals can distort a crystal far more than it really does."], "caution": "Some of these results are doubtful; see the notes after them.", "structure": {"cell": {"a": 5.487, "b": 5.543, "c": 9.724, "alpha": 77.01, "beta": 74.43, "gamma": 60.74}, "sites": [["Sr", "2i", 0.1356, 0.1163, 0.6204], ["Sr", "2i", 0.2642, 0.3095, 0.1443], ["Co", "1a", 0, 0, 0], ["Co", "1h", 0.5, 0.5, 0.5], ["Pd", "2i", 0.429, 0.3733, 0.7729], ["O", "2i", 0.1554, 0.5835, 0.6394], ["O", "2i", 0.2156, 0.6227, 0.923], ["O", "2i", 0.2211, 0.8669, 0.1413], ["O", "2i", 0.268, 0.1105, 0.8598], ["O", "2i", 0.367, 0.8511, 0.3999], ["O", "2i", 0.3883, 0.4021, 0.3629]], "relaxed_in": "r²SCAN+U (U = 2.3 eV on Co)", "before_relaxation": {"source": "a calculated one from the Alexandria database", "space_group": "R-3m", "cell": {"a": 5.547, "c": 28.835}, "sites": [["Sr", "6c", 0, 0, 0.1236], ["Sr", "6c", 0, 0, 0.2942], ["Co", "3a", 0, 0, 0], ["Co", "3b", 0, 0, 0.5], ["Pd", "6c", 0, 0, 0.412], ["O", "18h", 0.1553, 0.8447, 0.4589], ["O", "18h", 0.1629, 0.8371, 0.0387]]}}, "values": {"formation_energy_eV_per_atom": -1.809, "energy_above_hull_meV_per_atom": 25, "band_gap_eV": 0.22, "gap_is_direct": false, "least_direct_gap_eV": 0.33, "density_g_per_cm3": 5.87, "volume_Å3_per_atom": 12.35, "magnetic_order": "antiferromagnetic", "kind_of_order_is_decided_in_this_method": true, "net_moment_μB_per_formula_unit": 0.0, "dimensions_of_bonding": 3, "is_polar": false, "nearest_neighbours_Å": {"Co–O": 1.85, "Pd–O": 1.95, "Sr–O": 2.43}, "neighbours": {"Sr1 and Sr2": "11 O at 2.43 to 3.19 Å [more O from 3.31 Å]", "Co1": "6 O (2 at 1.86, 2 at 1.96 and 2 at 2.04 Å) [CoO₆ octahedron, angles 87 to 93°]", "Co2": "6 O (2 at 1.85, 2 at 1.88 and 2 at 1.92 Å) [CoO₆ octahedron, angles 84 to 96°]", "Pd": "6 O at 1.95 to 2.05 Å [PdO₆ octahedron, angles 77 to 99°]", "O1, O5 and O6": "1 Co at 1.85 to 1.92 Å, 1 Pd at 1.99 to 2.05 Å (Co–O–Pd 82°) and 4 Sr at 2.55 to 3.08 Å", "O2": "1 Pd at 1.95 Å, 1 Co at 2.04 Å (Pd–O–Co 155°) and 3 Sr (1 at 2.43, 1 at 2.71 and 1 at 2.94 Å)", "O3": "1 Co at 1.86 Å, 1 Pd at 2.00 Å (Co–O–Pd 156°) and 3 Sr (1 at 2.58, 1 at 2.59 and 1 at 2.97 Å)", "O4": "1 Co at 1.96 Å, 1 Pd at 1.98 Å (Co–O–Pd 153°) and 4 Sr (2 at 2.48 to 2.61 and 2 at 3.11 to 3.19 Å)"}, "shortest_distances_of_other_pairs_Å": {"Co–Pd": 2.56, "Sr–Pd": 3.27, "Sr–Co": 3.3, "Sr–Sr": 3.73}, "lowest_mixture_of_other_formulas": [{"formula": "Sr7Pd4O15", "space_group": "Pc", "share_of_atoms": 0.4, "formation_energy_eV_per_atom": -2.07, "structure_is_by_analogy": true}, {"formula": "SrCo3O6", "space_group": "C2", "share_of_atoms": 0.333, "formation_energy_eV_per_atom": -1.619, "structure_is_by_analogy": true}, {"formula": "Sr2Pd3O8", "space_group": "C2/m", "share_of_atoms": 0.167, "formation_energy_eV_per_atom": -1.48, "structure_is_from": "Alexandria"}, {"formula": "SrO2", "space_group": "C2/c", "share_of_atoms": 0.1, "formation_energy_eV_per_atom": -2.196, "structure_is_from": "OQMD"}], "energy_above_that_mixture_meV_per_atom": 25}, "notes_on_the_results": {"notes": ["The crystal's relaxation began in space group R-3m with 20 atoms in the primitive cell, and didn't keep that symmetry.", "Through its 11 O, Sr1 shares faces with 7 Sr, 3 Co and 2 Pd, edges with 1 Co and 1 Pd, and corners with 7 Sr and 3 Pd. Through its 11 O, Sr2 shares faces with 5 Sr, 2 Co and 3 Pd, edges with 2 Sr, 1 Co and 1 Pd, and corners with 7 Sr and 3 Co. Through its 6 O, Co1 shares faces with 4 Sr, edges with 4 Sr, and corners with 6 Pd. Through its 6 O, Co2 shares faces with 6 Sr and 2 Pd, and corners with 6 Sr. Through its 6 O, Pd shares faces with 5 Sr and 1 Co, edges with 2 Sr, and corners with 3 Sr and 3 Co.", "The formation energy is relative to fcc Sr (ferromagnetic in r²SCAN, unlike the real metal; the moments lower that metal by about 8 meV per Sr atom), Co's fitted energy, fcc Pd (ferromagnetic in r²SCAN, unlike the real metal; the moments lower that metal by about 10 meV per Pd atom) and O₂'s fitted energy.", "The SrO₂ in the mixture lies 9 meV per atom below a measured form, which is in space group I4/mmm (COD 1010114).", "Occupations of the d shells' natural orbitals, out of 1 for each spin, with U = 2.3 eV on Co: Co1, majority 1.00 × 3, 0.97, 0.86 and minority 0.98, 0.44, 0.26, 0.22, 0.19; Co2, majority 1.00 × 2, 0.99, 0.55, 0.53 and minority 1.00, 0.99, 0.47, 0.37, 0.22.", "The electrons with a U may settle in several states, and this is the lowest that a search found in this cell. The orbitals with a U have less symmetry than the starting structure, and the atoms were free to follow."]}, "run_times": {"relaxation_and_ground_state": ["The learned potential PET-OMat, first guess at the structure, which DFT may not use (20 atoms): 10 s on 4 vCPUs (AMD EPYC).", "r²SCAN+U single point, 23 runs (20 atoms): from 20 s (108 k-points, light settings) to 62 s (32 k-points, spin-polarised) on 4 vCPUs (AMD EPYC), summing to 15 min.", "r²SCAN+U single point, 58 runs: from 8 s (20 atoms, 40 k-points, spin-polarised) to 4.5 min (40 atoms, 200 k-points, spin-polarised) on 16 vCPUs (AMD EPYC), summing to 37 min.", "r²SCAN+U search for the lowest filling of the orbitals, 4 runs (20 atoms, spin-polarised, light settings): from 4.9 min (12 k-points) to 9.9 min (16 k-points) on 4 vCPUs (AMD EPYC), summing to 29 min.", "r²SCAN+U search for the lowest filling of the orbitals (40 atoms, 8 k-points, spin-polarised, light settings): 2.7 min on 16 vCPUs (AMD EPYC).", "r²SCAN+U relaxation, 13 runs: from 42 s (20 atoms, 405 k-points, 2 steps) to 5.0 min (40 atoms, 200 k-points, spin-polarised, 7 steps) on 16 vCPUs (AMD EPYC), summing to 28 min.", "r²SCAN+U single point (20 atoms, 32 k-points, spin-polarised): 79 s on 4 vCPUs (AMD EPYC).", "r²SCAN+U single point with band energies, 3 runs (40 atoms, 240 k-points, spin-polarised): from 1.9 min (bands at 15 k-points) to 3.2 min (bands at 82 k-points) on 16 vCPUs (AMD EPYC), summing to 8.2 min.", "Together these used 23 vCPU-hours."]}}